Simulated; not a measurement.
{"stack_from_the_bottom_up": "Al3Zr(114) | about 7.5 O atoms per nm² | Al3Zr(114)", "subject": "The electrical resistance and the adhesion of a join that holds foreign atoms, such as an etch, a precursor or the air leaves, as at the floor of a via in a chip's wiring.", "series": ["Conductors on both sides of about 7.5 O atoms per nm² (what changes is the conductor)", "O between two crystals of Al3Zr(114) (what changes is its amount)", "About 7.5 foreign atoms per nm² between two crystals of Al3Zr(114) (what changes is their element)"], "method": {"structure": "Plane-wave PAW r²SCAN in our DFT code, at 0 K, with a smooth cutoff centred on 540 eV and no spin–orbit coupling. The slab has 169 atoms and 117 Å², with vacuum beyond it and a dipole correction. Its crystals share one plane lattice, at which each bulk was relaxed along the normal. Each lead's outer planes keep that bulk's spacing, and the upper ones move as one block. The rest was relaxed with 8 k-points in the plane and 0.2 eV of Gaussian smearing, without spin.", "search": "The learned potentials PET-MAD-XS and PET-MAD proposed forms, in 1,845 relaxations and short anneals. Those varied each crystal's translation and twin, the foreign atoms' places, those of a compound's unlike atoms, and the number of each lead's atoms at its face (by whole formula units), which come from or go to its bulk. 2 of 4 independent searches ended within 0.01 J/m² of PET-MAD's lowest. r²SCAN relaxed 12 forms, and the lowest that kept both leads' crystals whole is given. The faces, their orientation and the repeat were chosen, and the foreign atoms were kept at the join and from forming a gas's molecules, so their loss wasn't tried.", "resistance": "Landauer transmission at zero bias between two semi-infinite perfect crystals, from plane-wave PAW DFT in our DFT code, in r²SCAN, PBEsol and LAK (the meta-GGA of Lebeda, Aschebrock and Kümmel), all on one structure. The junction's potential comes from a slab of 297 atoms, with about 15 Å or more of each crystal, k-points that span 38 Å or more, a Gaussian smearing of 0.1 eV and no search for lower electronic states. Each crystal's potential comes from a bulk run of its own. The plane waves fade out smoothly around 540 eV in r²SCAN, 510 eV in PBEsol and 570 eV in LAK. The conductance per area, G, is averaged over the electrons' energies at 300 K, with the atoms at rest, and is summed over 52 inequivalent k-points in r²SCAN, on a fixed mesh of 10×10. With G₁ and G₂ the perfect crystals' ballistic conductances, the specific resistance is 1/G − (1/G₁ + 1/G₂)/2, a formula that takes the arriving electrons' directions to be randomised. 1 fΩ m² is 10⁻¹⁵ Ω m².", "adhesion": "The work of separation is the least that was found for a cut at the join, with the foreign atoms free to take any place on either face, so a fast crack may need more. The leads' atoms only relax after each such move, though that can rebuild a face. None comes from or goes to the bulk on parting, so the faces keep any vacancies of the join. The potentials relaxed 815 partings, and r²SCAN their best 6. Those came from two independent searches, whose works differed by 0.02 J/m² (1.1%). They tried other places for the foreign atoms only in cuts that ran among them or within about a plane of the nearest, though then from any depth, and only relaxed the other cuts. Each half keeps the stack's plane lattice, and was shaken and relaxed by r²SCAN, with no other search for reconstructions. The energies are single points with 16 k-points and 0.15 eV of smearing, extrapolated to none, each with a search for lower electronic states, which tries other magnetic orders in r²SCAN only. PBEsol and RPBE use r²SCAN's structures, scaled evenly to their own mean volume of the two leads."}, "checks_and_errors": {"resistance": "This method missed its lab check. On sharp joins of 27 pairs of elemental metals, the main method differed from the resistances measured in cold, mostly sputtered multilayers by a factor of 1.8 on average, with 16 too high, and several off by over threefold. A magnet counted by a quarter of the sum of its two spins' resistances. Without the 4 pairs that mix most in those samples the mean factor was 1.6. Where two pairs' measurements differ by over 75%, it ordered them rightly 83% of the time. Through a layer of h-BN it was many orders of magnitude under the one measurement, whose transferred sheet may not have been in clean contact. We found no usable measurement for a conducting liner, a residue or a compound's join. As a second code, SIESTA with TBtrans repeated 88 of our smaller junctions in PBEsol, on the same structures and by the same formula. Of those, 53 had a liner or residue, and 81 were drawn at random. It gave no result on 2 more. It hadn't finished 2 more. Our DFT code's whole resistance differed from SIESTA's by a median 1.9%, and by at most 17%.", "adhesion": "Works of adhesion missed our lab check, on 12 similar pairs, nearly all with Cu. Clean cells at 0 K differed from the measurements, most of which were made hot, by 99% of their size on average (10 too high).", "our_tests_of_these_stacks": "In 12 stacks, longer leads with refined k-points moved the resistance by under 4%, but by 9% through graphene. In eight, denser k-points moved the work by under 1%. The structure is far less sure. Nearly tied forms have differed twofold in resistance. In ten such joins a repeat of 1.6 to 2 times the area, with nearly the same amount, changed the resistance by a median 11% and by up to 33%. It changed the work by a median 11% and by up to 43%, except that the weakest join's doubled. Those changes include any misses of the searches. In 12 drawn at random, a search of twice the effort from another seed ended over 0.01 J/m² lower twice and higher twice, by up to 0.09 J/m² (about 4% of a typical work). ", "limits": "A join with foreign atoms is in the lowest form that was found with the conductors' faces free to rearrange, and not as a process would leave it. Leads of one conductor are aligned or twinned, so their clean join has no ordinary grain boundary and little or no resistance, whereas two conductors' has its own. The repeat is too small for wide islands. Semilocal functionals can make an oxide or a halide conduct too well."}, "layers_in_r²SCAN": {"lower Al3Zr": {"crystal": "D023", "surface_cells": 2, "principal_strains_in_the_plane_percent": [0.0, 0.0], "strain_along_the_normal_percent": 0.0}, "O": {"atoms": {"O": 9}, "atoms_per_nm2": 7.7, "range_of_their_heights_A": 2.7}, "upper Al3Zr": {"crystal": "D023", "surface_cells": 2, "principal_strains_in_the_plane_percent": [0.0, 0.0], "strain_along_the_normal_percent": 0.0, "least_angle_between_its_closest_rows_and_those_of_the_crystal_below_deg": 0, "orientation": "the lower lead's"}, "the_conductor's_atoms_at_the_join_beyond_two_perfect_faces": 0}, "resistance": {"by_method": {"r²SCAN": {"specific_resistance_fOhm_m2": 2.57, "conductance_per_fOhm_m2": 0.1926, "perfect_crystal's_ballistic_conductance_per_fOhm_m2": 0.381, "percent_of_channels_reflected": 49.5, "change_in_the_resistance_on_every_other_k_point_percent": -1.9}, "PBEsol": {"specific_resistance_fOhm_m2": 2.55, "conductance_per_fOhm_m2": 0.1948, "perfect_crystal's_ballistic_conductance_per_fOhm_m2": 0.387, "percent_of_channels_reflected": 49.6, "change_in_the_resistance_on_every_other_k_point_percent": -2.0}, "LAK": {"specific_resistance_fOhm_m2": 2.57, "conductance_per_fOhm_m2": 0.1921, "perfect_crystal's_ballistic_conductance_per_fOhm_m2": 0.38, "percent_of_channels_reflected": 49.5, "change_in_the_resistance_on_every_other_k_point_percent": -3.4}}, "range_across_methods_as_percent_of_their_mean": 1.0, "what_it_adds_to_a_via_of_10_by_10_nm_in_r²SCAN_ohm": 25.7}, "adhesion": {"the weakest cut": {"work_of_separation_J_m2": {"r²SCAN": 1.67, "PBEsol": 1.77, "RPBE": 1.14}, "O_atoms_on_each_half": {"lower": 6, "upper": 3}, "outer_layers_of_each_relaxed_half_ending_at_its_face": {"lower": "12 Al + 4 Zr / 11 Al + 4 Zr / 6 O + 1 Al", "upper": "12 Al + 4 Zr / 12 Al + 4 Zr + 3 O (over 1.0 Å)"}, "work_functions_of_the_parted_faces_in_r²SCAN_eV": {"lower half": 4.18, "upper half": 4.27}}}, "other_low_forms": [{"r²SCAN_energy_over_the_given_form_J_m2": 0.015, "r²SCAN_specific_resistance_fOhm_m2": 2.1}, {"r²SCAN_energy_over_the_given_form_J_m2": 0.019, "r²SCAN_specific_resistance_fOhm_m2": 2.75}], "with_copper_for_comparison": {"Cu(111) | about 7.5 O atoms per nm² | Cu(111)": {"specific_resistance_fOhm_m2": {"r²SCAN": 1.27, "PBEsol": 1.19, "LAK": 1.32}, "work_of_separation_J_m2": {"r²SCAN": 1.55, "PBEsol": 1.49, "RPBE": 0.67}}}, "bonds_and_charges_in_r²SCAN": {"O": {"its_atoms": {"O": {"atoms": 9, "mean_bader_charge_e": -1.75}}, "their_neighbours": {"O-O": {"shortest_A": 2.37}, "O-Al": {"shortest_A": 1.75, "within_2.24_A": {"for_each_atom": 2.8, "mean_A": 1.84}}, "O-Zr": {"shortest_A": 2.12, "within_2.53_A": {"for_each_atom": 1.2, "mean_A": 2.23}}}, "the_leads'_atoms_within_its_range_of_heights": {"Zr": {"atoms": 4, "mean_bader_charge_e": 1.03}, "Al": {"atoms": 12, "mean_bader_charge_e": 0.45}}, "the_leads'_atoms_that_it_touches_beyond_that_range": {"Al": {"atoms": 8, "mean_bader_charge_e": 0.48}, "Zr": {"atoms": 3, "mean_bader_charge_e": 1.17}}}, "the leads' deeper relaxed planes": {"lower Al3Zr": {"Zr": {"atoms": 8, "mean_bader_charge_e": 0.82}, "Al": {"atoms": 24, "mean_bader_charge_e": -0.29}}, "upper Al3Zr": {"Zr": {"atoms": 7, "mean_bader_charge_e": 0.82}, "Al": {"atoms": 21, "mean_bader_charge_e": -0.3}}}, "net_bader_charge_e_per_nm2": {"O": -13.5}}, "notes": ["From the bottom up, the repeat's layers of atoms around the O are 12 Al + 4 Zr / 12 Al + 4 Zr / 4 O / 1 O / 12 Al + 4 O + 4 Zr (over 0.9 Å) / 12 Al + 4 Zr / 12 Al + 4 Zr, with 2.4, 0.9, 1.0, 0.8, 2.3 and 2.4 Å between their mean heights. The plane there that the fewest bonds between the leads' atoms cross has 58% as many as in the lower crystal, counting a bond as fading from 2.92 to 3.26 Å.", "On parting, 1 Al of the leads moved by over 1 Å (up to 1.3), and the work includes whatever that rebuilding gains."], "structure": {"about": "The relaxed slab. Its first 32 atoms and its next 32 are perfect crystal, which the lower and the upper lead continue.", "cell_A": [[10.6865, 0.0, 0.0], [2.9968, 10.9143, 0.0], [0.0, 0.0, 35.0]], "atoms_A": [["Zr", 10.237, 3.058, 8.983], ["Zr", 11.735, 8.515, 8.983], ["Al", 5.348, 4.4, 8.929], ["Al", 6.846, 9.857, 8.929], ["Al", 1.747, 0.988, 8.924], ["Al", 3.245, 6.445, 8.924], ["Al", 2.496, 3.716, 8.924], ["Al", 3.994, 9.173, 8.924], ["Al", 7.465, 2.352, 8.924], ["Al", 8.963, 7.809, 8.924], ["Al", 8.214, 5.08, 8.924], ["Al", 9.712, 10.538, 8.924], ["Al", 9.581, 0.303, 8.919], ["Al", 11.08, 5.761, 8.919], ["Zr", 4.693, 1.646, 8.865], ["Zr", 6.191, 7.103, 8.865], ["Zr", 9.487, 6.198, 6.619], ["Zr", 7.989, 0.741, 6.619], ["Al", 4.599, 7.54, 6.564], ["Al", 3.1, 2.083, 6.564], ["Al", 11.684, 4.128, 6.559], ["Al", 13.183, 9.585, 6.559], ["Al", 12.433, 6.856, 6.559], ["Al", 10.935, 1.399, 6.559], ["Al", 6.716, 5.492, 6.559], ["Al", 5.217, 0.035, 6.559], ["Al", 7.465, 8.22, 6.559], ["Al", 5.966, 2.763, 6.559], ["Al", 8.832, 3.443, 6.555], ["Al", 10.331, 8.901, 6.555], ["Zr", 3.944, 4.786, 6.5], ["Zr", 5.442, 10.243, 6.5], ["Zr", 6.921, 6.853, 25.791], ["Zr", 5.422, 1.396, 25.791], ["Al", 11.809, 5.51, 25.846], ["Al", 10.311, 0.053, 25.846], ["Al", 10.442, 10.287, 25.85], ["Al", 8.943, 4.83, 25.85], ["Al", 9.693, 7.559, 25.85], ["Al", 8.194, 2.102, 25.85], ["Al", 4.724, 8.923, 25.85], ["Al", 3.225, 3.466, 25.85], ["Al", 3.975, 6.194, 25.85], ["Al", 2.476, 0.737, 25.85], ["Al", 7.576, 9.607, 25.855], ["Al", 6.077, 4.15, 25.855], ["Zr", 12.464, 8.265, 25.91], ["Zr", 10.966, 2.808, 25.91], ["Zr", 7.67, 3.713, 28.156], ["Zr", 9.168, 9.17, 28.156], ["Al", 1.872, 2.37, 28.21], ["Al", 3.37, 7.828, 28.21], ["Al", 11.191, 7.147, 28.215], ["Al", 9.693, 1.69, 28.215], ["Al", 10.442, 4.419, 28.215], ["Al", 11.94, 9.876, 28.215], ["Al", 5.473, 5.783, 28.215], ["Al", 3.975, 0.326, 28.215], ["Al", 4.724, 3.054, 28.215], ["Al", 6.222, 8.512, 28.215], ["Al", 8.325, 6.467, 28.22], ["Al", 6.827, 1.01, 28.22], ["Zr", 2.527, 5.125, 28.274], ["Zr", 4.026, 10.582, 28.274], ["Zr", 4.872, 4.517, 16.228], ["Zr", 6.376, 9.976, 16.206], ["Al", 10.331, 5.932, 15.929], ["Al", 9.198, 0.427, 16.092], ["Al", 7.0, 2.384, 16.082], ["Al", 8.494, 7.995, 15.934], ["Al", 7.592, 5.214, 15.805], ["Al", 9.293, 10.651, 16.095], ["Al", 2.174, 3.743, 16.188], ["Al", 3.622, 9.396, 16.054], ["Al", 3.01, 6.544, 15.965], ["Al", 1.358, 1.113, 16.165], ["Al", 4.244, 1.736, 16.099], ["Al", 5.692, 7.256, 16.13], ["Zr", 9.947, 3.095, 15.847], ["Zr", 11.537, 8.668, 16.017], ["Zr", 4.079, 7.714, 13.753], ["Zr", 2.56, 2.249, 13.794], ["Al", 9.881, 9.022, 13.694], ["Al", 8.329, 3.57, 13.616], ["Al", 6.214, 5.636, 13.566], ["Al", 4.774, 0.159, 13.698], ["Al", 6.993, 8.352, 13.642], ["Al", 5.514, 2.882, 13.689], ["Al", 11.978, 6.975, 13.714], ["Al", 10.506, 1.476, 13.648], ["Al", 12.737, 9.708, 13.664], ["Al", 11.215, 4.237, 13.587], ["Al", 3.423, 4.921, 13.689], ["Al", 4.959, 10.404, 13.695], ["Zr", 9.172, 6.274, 13.495], ["Zr", 7.714, 0.811, 13.624], ["Zr", 3.316, 10.824, 11.375], ["Zr", 1.806, 5.38, 11.38], ["Al", 6.094, 1.259, 11.31], ["Al", 7.584, 6.726, 11.256], ["Al", 5.501, 8.767, 11.284], ["Al", 4.006, 3.3, 11.298], ["Al", 3.267, 0.58, 11.299], ["Al", 4.737, 6.04, 11.266], ["Al", 11.232, 10.122, 11.3], ["Al", 9.727, 4.653, 11.251], ["Al", 8.982, 1.929, 11.288], ["Al", 10.496, 7.414, 11.284], ["Al", 2.646, 8.083, 11.284], ["Al", 1.181, 2.61, 11.264], ["Zr", 8.458, 9.424, 11.247], ["Zr", 6.945, 3.955, 11.223], ["Zr", 1.911, 5.425, 18.583], ["Zr", 3.093, 10.794, 18.54], ["Al", 6.304, 4.043, 18.717], ["Al", 7.89, 9.57, 18.66], ["Al", 5.034, 8.854, 18.556], ["Al", 3.616, 3.283, 18.589], ["Al", 4.519, 6.064, 18.712], ["Al", 2.835, 0.625, 18.604], ["Al", 9.9, 7.7, 18.787], ["Al", 8.477, 1.919, 18.656], ["Al", 9.442, 4.552, 18.529], ["Al", 10.844, 10.279, 18.6], ["Al", 12.852, 8.243, 18.752], ["Al", 0.935, 2.678, 18.732], ["Zr", 7.014, 6.964, 18.633], ["Zr", 5.562, 1.309, 18.663], ["Zr", 2.464, 2.188, 21.058], ["Zr", 3.936, 7.695, 20.987], ["Al", 7.275, 0.905, 21.032], ["Al", 8.683, 6.397, 21.081], ["Al", 5.953, 5.68, 21.071], ["Al", 4.398, 0.226, 21.061], ["Al", 5.168, 2.936, 21.065], ["Al", 6.645, 8.423, 21.04], ["Al", 10.977, 4.203, 21.288], ["Al", 12.375, 9.794, 21.116], ["Al", 10.14, 1.538, 21.131], ["Al", 11.708, 7.103, 21.233], ["Al", 3.073, 4.992, 21.162], ["Al", 4.5, 10.451, 21.06], ["Zr", 7.9, 3.569, 21.319], ["Zr", 9.391, 9.21, 21.168], ["Zr", 6.151, 9.995, 23.363], ["Zr", 4.691, 4.543, 23.397], ["Al", 11.019, 8.675, 23.48], ["Al", 9.547, 3.184, 23.534], ["Al", 6.641, 2.486, 23.52], ["Al", 8.166, 7.988, 23.475], ["Al", 8.905, 10.714, 23.485], ["Al", 7.426, 5.26, 23.512], ["Al", 0.961, 1.152, 23.486], ["Al", 2.502, 6.618, 23.52], ["Al", 3.204, 9.336, 23.481], ["Al", 1.762, 3.873, 23.532], ["Al", 3.798, 1.836, 23.524], ["Al", 5.312, 7.307, 23.491], ["Zr", 8.683, 0.5, 23.54], ["Zr", 10.205, 5.951, 23.478], ["O", 11.455, 4.787, 16.755], ["O", 10.947, 4.42, 19.455], ["O", 9.031, 4.912, 16.853], ["O", 8.034, 3.715, 19.131], ["O", 9.985, 7.37, 17.002], ["O", 1.972, 7.144, 17.278], ["O", 11.476, 7.081, 19.385], ["O", 9.006, 6.157, 19.201], ["O", 9.961, 2.817, 18.016]]}, "run_times": ["r²SCAN relaxation of a bulk crystal, in our DFT code (8 atoms): 53 s on 16 vCPUs (AMD EPYC).", "r²SCAN relaxation of the bulk crystals on their common plane lattice, in our DFT code (8 atoms): 87 s on 16 vCPUs (AMD EPYC).", "search for the stack's forms with the learned potentials PET-MAD-XS and PET-MAD, 4 runs (169 atoms): 4,305 to 8,109 s each on 16 vCPUs (AMD EPYC).", "r²SCAN relaxation of the stack, in our DFT code, 12 runs (169 atoms): 20 to 33 s each on one H100.", "r²SCAN single point, in our DFT code, 3 runs (169 atoms): 61 to 67 s each on one H100.", "search for the weakest cut with the learned potentials PET-MAD-XS and PET-MAD, 2 runs (169 atoms): 391 to 568 s each on 16 vCPUs (AMD EPYC, Intel Xeon).", "r²SCAN relaxation of one of the parted halves, in our DFT code, 12 runs (81 to 88 atoms): 96 to 508 s each on 16 vCPUs (AMD EPYC, Intel Xeon, Intel Xeon 6975P-C).", "r²SCAN single point, in our DFT code, 2 runs (83 to 86 atoms): 797 to 868 s each on 16 vCPUs (AMD EPYC, Intel Xeon).", "PBEsol relaxation of a bulk crystal, in our DFT code (8 atoms): 41 s on 16 vCPUs (AMD EPYC).", "PBEsol single point, in our DFT code, 2 runs (83 to 86 atoms): 390 to 414 s each on 16 vCPUs (Intel Xeon, Intel Xeon 6975P-C).", "RPBE relaxation of a bulk crystal, in our DFT code (8 atoms): 66 s on 16 vCPUs (Intel Xeon).", "RPBE single point, in our DFT code, 2 runs (83 to 86 atoms): 424 to 538 s each on 16 vCPUs (AMD EPYC, Intel Xeon).", "PBEsol single point, in our DFT code (169 atoms): 37 s on one H100.", "RPBE single point, in our DFT code (169 atoms): 39 s on one H100.", "r²SCAN transmission in our DFT code, 3 runs (297 atoms): 174 to 184 s each on one H100.", "PBEsol transmission in our DFT code (297 atoms): 176 s on one H100.", "LAK transmission in our DFT code (297 atoms): 200 s on one H100."]}